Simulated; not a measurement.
{"formula": "Ni2CrSe4", "space_group": "Imma", "property": "orbital make-up of the electronic states", "method": {"name": "r²SCAN, with Löwdin's projections of the states", "program": "our DFT code", "known_error": "In our tests on 61 crystals, our DFT code and VASP agreed within 0.05 eV on a centre and 1 point on a share nine times in ten, but another choice of orbitals often changes a share by 10 to 60% of itself, and typically moves a centre by 0.1 eV, or by 0.3 for an early metal's d and 0.7 for a metal's p."}, "notes": ["Our DFT code projects the states on free atoms' orbitals, made orthogonal by Löwdin's method, and our own script averages over energy, so counts and shares are approximate.", "A shell's centre is the mean energy of the middle 80% of its filled states, over all its element's atoms, and its marks are the means around their 10% and 90% points. Its count includes its share of the bonds, so a formally empty shell has one too.", "Energies are from the Fermi level, and states are counted down to −12 eV, or −17 for Cr 3d and Se 4p. A shell may have gaps between its marks, so its centre is a mean and needn't be a level. Weight in a distant band can pull a mark far out, and the centre too.", "Densities of states are of both spins, and are converged to about 5%, except beside narrow peaks and in dips. Those at the Fermi level are averaged over about 0.1 eV, so beside a steep edge they take in its tail.", "The rest of the states lies in shells that aren't named, such as most elements' outer s, or in no orbital, as between the atoms. Most metals' empty p shells aren't projected on, so their neighbours' counts and shares take in part of that weight.", "These states are calculated without spin–orbit coupling, which would split Se 4p.", "The remaining notes are on the crystal's structure and ground state.", "Without a U, r²SCAN can turn an insulating sulfide or selenide with moments into a metal, as r²SCAN did GaV₄S₈ in our tests, though most such metals had no gap in HSE06 either.", "r²SCAN can give a metal moments that are too large, or that the real one lacks, and can choose the wrong order."], "structure": {"cell": {"a": 7.116, "b": 7.243, "c": 10.166}, "sites": [["Ni", "4a", 0, 0, 0], ["Ni", "4e", 0, 0.25, 0.6256], ["Cr", "4c", 0.25, 0.25, 0.25], ["Se", "8h", 0, 0.0098, 0.2405], ["Se", "8i", 0.2347, 0.25, 0.0041]], "relaxed_in": "r²SCAN", "starting_structure": "a calculated one from the Alexandria database"}, "values": {"filled_shells": {"Ni 3d": {"electrons_per_atom": 8.6, "centre_eV": -2.3, "lower_mark_eV": -4.2, "upper_mark_eV": -0.9}, "Cr 3d": {"electrons_per_atom": 4.8, "centre_eV": -2.32, "lower_mark_eV": -5.3, "upper_mark_eV": -1.0}, "Se 4p": {"electrons_per_atom": 4.6, "centre_eV": -3.56, "lower_mark_eV": -5.7, "upper_mark_eV": -1.1}}, "states_at_the_fermi_level_per_eV_per_atom": 0.4, "mean_states_per_eV_per_atom_in_ranges_from_the_fermi_level": {"−1.5 to 0 eV": 0.82, "−0.3 to 0 eV": 0.43, "0 to 0.3 eV": 0.35, "0 to 1.5 eV": 0.48}, "shares_at_the_fermi_level_percent": {"Se 4p": 43, "Ni 3d": 43, "Cr 3d": 9, "the rest": 6}, "states_at_the_fermi_level_per_eV_per_atom_of_its_element": {"Ni 3d": 0.59, "Cr 3d": 0.24, "Se 4p": 0.3}}, "ground_state": {"method": "r²SCAN", "program": "our DFT code", "energy_above_hull_meV_per_atom": 23, "magnetic_order": "ferrimagnetic"}, "notes_on_the_results": {"notes": ["Within 1.5 eV of the Fermi level the density of states, per eV and atom and averaged over about 0.1 eV, is highest (1.49) at −1.40 eV. Within 1.5 eV of the Fermi level it is lowest (0.29) at the upper end of that range."]}, "run_times": {"this_property": ["Our DFT code, r²SCAN single point with density of states (14 atoms, 6×6×6 k-mesh, 11×11×11 k-mesh for the density of states, spin-polarised): 2.3 min on 16 vCPUs (AMD EPYC)."]}}